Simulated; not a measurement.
{"material": "amorphous SiO₂/largely crystalline HfO₂ with an oxide layer of 50% Ba and 50% Pa", "family": "dipole layers between amorphous silica and largely crystalline hafnia", "design": {"dopant": "Ba", "codopant": "Pa", "share": 50}, "added_cations_1e14_per_cm2": {"Ba": 3.63, "Pa": 3.63}, "method": "Learned potentials made this structure. NEP89 quenched the two films, and PET-MAD relaxed them, and then, with every mass set to 25 u, melted the middle of the stack at 5000 K, held it at 3200 K for 4.5 ps, cooled it to 1400 K in 9 ps and then to 100 K, and relaxed it. r²SCAN at 500 eV (PAW, Γ point, dipole correction) then relaxed it for up to 12 steps, towards 0.12 eV/Å. Atoms tagged 0 stayed where the potentials put them, and those tagged 2 moved as one body. The undoped stacks' and crystalline oxides' values were calculated beforehand in the DFT code, with the same PAW files. A threshold shift is the vacuum step of a blank, which is the same stack with a layer of HfO₂, less this stack's.", "check_against_measurements": "This method missed its check: for six elements, differences between mean shifts were 0.32 V off, where 0.25 was allowed and predicting no change gives 0.44. That supports a large change's direction, and not its size. The other quantities are unchecked. No measured shift was compared for Ba. No measured shift was compared for Pa.", "limits": "There is no silicon channel, gate metal or fixed charge, and the layer was put at the interface by hand. The potentials have no explicit long-range electrostatics. PET-MAD's energies favour large dipoles more than r²SCAN's do, so it probably exaggerates differences between layers. The slab's free faces can set its gap. The melt's height is fixed by an assumed volume for each oxide, which the added thickness mostly repeats.", "note": "This is one small glass. Its step scatters from glass to glass by 0.6 to 1.2 V, depending on the layer, so only the mean of many is a prediction. A state's shares are as the DFT code divides it among the atoms, and another division would give other shares.", "zero_of_the_shifts": "The blank only adds HfO₂ to HfO₂, which should shift nothing, yet its vacuum step lies 0.26 ± 0.05 V from that of the stack with no layer, for an unknown cause. So the zero of these shifts is unsure by about that much, and those from the blank were mostly more negative than the measured ones.", "threshold_shift_of_all_cells_V": {"mean": -0.665, "standard_error": 0.073, "cells": 128, "mean_from_the_stack_with_no_layer": -0.401}, "r2SCAN": {"vacuum_step_hafnia_less_silica_eV": -1.404, "slab_gap_eV": 2.602, "highest_filled_state_shares": {"Si": 0.05, "O": 0.94, "Hf": 0.0, "Ba": 0.01, "Pa": 0.0}, "lowest_empty_state_shares": {"Si": 0.0, "O": 0.11, "Hf": 0.01, "Ba": 0.0, "Pa": 0.88}, "threshold_shift_V": 0.553, "largest_force_left_eV_per_angstrom": 0.113, "dopants": {"Ba": {"effective_coordination_number": 5.01, "oxygen_bond_angstrom": 2.719, "share_of_its_oxygens_on_Si": 0.6, "share_of_its_oxygens_on_Hf": 0.3}, "Pa": {"effective_coordination_number": 4.87, "oxygen_bond_angstrom": 2.155, "share_of_its_oxygens_on_Si": 0.14, "share_of_its_oxygens_on_Hf": 0.76}}, "Si_O_Si_bridges": 44, "oxygens_on_one_Si": 8, "O_O_bonds": 0}, "structure_from_the_learned_potentials": {"cell_angstrom": [10.5, 10.5, 30.0], "elements": "Si O Si O O O O O O Si O O O O Si Si O Si O Si O O O O Si O Si Si O O Si O O Si Si Si O O O Si O Si O O O Si Si Si Si O O O O O O O O O O O Si Si O O Si O O Si O O O O O O O Hf Hf O O Hf O O O Hf O O Hf O Hf O O Hf O Hf O O Hf Hf O O Hf O O Hf O O O O Hf Hf Hf O O O O O Hf O Hf O O O O O O O O Hf Hf O O O Hf Hf Hf O O O O O O Hf Hf O Ba O O O O O O Pa O O O O Pa Ba Pa Pa Ba Ba O O O O", "tags": "0001010000110101000111100111100111110110010100100001100100011101111000111121211111212121212121111122121121212222111221222221121112212212122212221111111111111111111111", "positions_angstrom": [[9.522, 5.212, 6.573], [1.116, 10.161, 7.784], [8.882, 2.516, 6.566], [2.466, 6.66, 11.647], [2.77, 6.05, 5.741], [7.211, 0.591, 13.289], [8.828, 3.955, 5.789], [6.67, 3.954, 9.139], [2.35, 8.626, 5.858], [1.227, 9.735, 6.194], [9.252, 5.977, 14.919], [8.423, 4.248, 12.999], [7.623, 1.512, 6.299], [4.324, 8.169, 10.305], [9.323, 7.994, 6.513], [3.368, 4.443, 9.333], [2.025, 3.406, 5.478], [4.542, 7.228, 9.024], [2.175, 1.933, 7.529], [1.892, 9.952, 10.974], [0.86, 9.013, 10.139], [0.512, 1.658, 9.536], [9.027, 0.593, 10.782], [5.944, 7.46, 8.205], [6.15, 8.318, 6.825], [2.798, 9.184, 12.068], [7.98, 5.216, 14.22], [10.176, 8.044, 9.576], [2.676, 0.302, 9.818], [8.635, 5.38, 7.941], [1.447, 2.0, 6.072], [5.272, 7.116, 15.266], [4.682, 0.858, 12.554], [5.366, 6.365, 13.839], [9.542, 4.104, 11.84], [10.404, 1.376, 10.999], [1.71, 0.561, 5.351], [4.296, 3.113, 9.711], [4.74, 7.514, 12.812], [3.375, 7.465, 6.309], [9.518, 6.581, 5.73], [6.192, 0.822, 12.038], [7.717, 8.217, 6.405], [4.404, 5.716, 9.572], [3.365, 7.484, 7.934], [2.111, 4.739, 6.454], [0.836, 6.479, 11.653], [8.258, 4.146, 8.916], [6.875, 0.624, 7.465], [3.033, 4.495, 7.75], [9.944, 7.774, 8.019], [4.848, 4.911, 13.622], [10.173, 2.627, 11.953], [5.924, 9.937, 6.918], [8.842, 2.826, 8.164], [8.752, 8.635, 10.164], [4.935, 7.755, 5.854], [0.576, 4.932, 6.953], [10.242, 9.147, 5.824], [0.078, 6.635, 10.229], [8.05, 10.11, 9.945], [5.83, 2.656, 9.613], [5.98, 1.523, 8.458], [0.294, 5.055, 12.222], [3.616, 7.806, 11.715], [8.928, 4.324, 10.377], [7.038, 6.403, 13.585], [1.67, 0.915, 8.681], [10.326, 1.927, 6.194], [8.086, 10.448, 8.31], [0.976, 0.478, 11.849], [2.178, 4.347, 10.346], [1.968, 3.481, 17.382], [7.5, 4.422, 15.548], [1.4, 4.777, 24.645], [9.08, 5.095, 16.894], [8.405, 6.222, 23.114], [4.747, 1.276, 21.044], [8.477, 6.122, 18.463], [9.855, 6.871, 19.972], [6.626, 10.426, 19.763], [0.108, 8.444, 18.831], [6.648, 2.387, 22.639], [10.097, 3.399, 20.638], [1.393, 2.334, 24.582], [3.323, 2.128, 19.189], [3.148, 3.63, 24.221], [3.19, 5.048, 19.691], [6.65, 3.637, 24.225], [0.094, 4.97, 19.333], [4.903, 10.028, 24.641], [3.158, 0.196, 20.013], [10.146, 7.629, 22.624], [3.416, 3.315, 20.775], [8.565, 1.185, 20.964], [2.365, 8.357, 16.014], [0.903, 9.43, 17.025], [3.24, 7.068, 20.499], [6.653, 10.356, 22.828], [8.406, 10.034, 24.639], [6.639, 1.967, 20.23], [3.153, 5.101, 22.829], [9.778, 0.209, 17.74], [6.414, 8.664, 20.476], [10.149, 10.356, 22.818], [1.48, 3.562, 21.127], [3.148, 2.38, 22.633], [0.061, 2.005, 19.347], [4.903, 0.971, 23.119], [10.153, 8.883, 24.207], [1.4, 0.968, 23.106], [10.141, 2.383, 22.627], [0.414, 6.007, 16.88], [4.9, 9.383, 16.927], [8.588, 8.694, 20.431], [8.401, 2.341, 24.591], [4.903, 6.219, 23.118], [1.435, 0.352, 20.995], [3.154, 8.882, 24.211], [6.663, 7.635, 22.632], [3.156, 7.628, 22.629], [3.155, 10.352, 22.821], [4.897, 4.78, 24.649], [3.602, 5.494, 16.958], [5.086, 6.356, 21.036], [1.402, 7.586, 24.577], [6.402, 2.156, 11.046], [0.63, 2.006, 17.392], [6.739, 5.334, 19.827], [8.412, 7.591, 24.59], [6.652, 5.107, 22.836], [5.425, 3.746, 20.316], [8.4, 0.975, 23.113], [1.402, 6.214, 23.11], [1.883, 5.332, 18.135], [4.896, 2.337, 24.595], [8.294, 6.164, 21.024], [4.908, 7.587, 24.588], [8.402, 4.785, 24.646], [10.151, 5.101, 22.825], [1.29, 6.695, 20.961], [6.658, 8.884, 24.217], [10.148, 3.631, 24.217], [1.404, 10.028, 24.632], [3.691, 0.065, 14.84], [0.265, 7.588, 12.705], [4.188, 8.95, 20.352], [6.702, 10.115, 10.863], [6.159, 7.438, 18.977], [4.75, 2.333, 15.944], [6.046, 4.959, 17.97], [4.639, 3.45, 17.587], [8.014, 3.655, 20.125], [2.007, 5.53, 14.348], [10.251, 8.584, 15.443], [2.057, 10.357, 18.412], [9.874, 10.314, 19.878], [8.41, 8.779, 13.125], [0.927, 6.976, 14.851], [4.517, 7.509, 17.203], [7.436, 1.721, 15.86], [3.176, 3.519, 12.516], [2.704, 7.319, 18.582], [1.254, 0.68, 16.031], [9.604, 3.157, 16.831], [6.298, 2.194, 18.248]]}, "structure_after_r2SCAN": {"cell_angstrom": [10.5, 10.5, 30.0], "elements": "Si O Si O O O O O O Si O O O O Si Si O Si O Si O O O O Si O Si Si O O Si O O Si Si Si O O O Si O Si O O O Si Si Si Si O O O O O O O O O O O Si Si O O Si O O Si O O O O O O O Hf Hf O O Hf O O O Hf O O Hf O Hf O O Hf O Hf O O Hf Hf O O Hf O O Hf O O O O Hf Hf Hf O O O O O Hf O Hf O O O O O O O O Hf Hf O O O Hf Hf Hf O O O O O O Hf Hf O Ba O O O O O O Pa O O O O Pa Ba Pa Pa Ba Ba O O O O", "tags": "0001010000110101000111100111100111110110010100100001100100011101111000111121211111212121212121111122121121212222111221222221121112212212122212221111111111111111111111", "positions_angstrom": [[9.522, 5.212, 6.573], [1.116, 10.161, 7.784], [8.882, 2.516, 6.566], [2.493, 6.661, 11.566], [2.77, 6.05, 5.741], [7.152, 0.598, 13.244], [8.828, 3.955, 5.789], [6.67, 3.954, 9.139], [2.35, 8.626, 5.858], [1.227, 9.735, 6.194], [9.277, 6.025, 14.788], [8.422, 4.213, 12.991], [7.623, 1.512, 6.299], [4.336, 8.196, 10.283], [9.323, 7.994, 6.513], [3.37, 4.447, 9.335], [2.025, 3.406, 5.478], [4.542, 7.228, 9.024], [2.175, 1.933, 7.529], [1.883, 9.94, 10.956], [0.864, 8.995, 10.119], [0.511, 1.656, 9.539], [9.017, 0.571, 10.774], [5.944, 7.46, 8.205], [6.15, 8.318, 6.825], [2.782, 9.176, 12.055], [7.988, 5.282, 14.126], [10.18, 8.02, 9.574], [2.675, 0.299, 9.812], [8.635, 5.38, 7.941], [1.447, 2.0, 6.072], [5.26, 6.815, 15.159], [4.64, 0.813, 12.428], [5.412, 6.31, 13.634], [9.538, 4.074, 11.827], [10.392, 1.352, 10.992], [1.71, 0.561, 5.351], [4.286, 3.115, 9.702], [4.732, 7.562, 12.79], [3.375, 7.465, 6.309], [9.518, 6.581, 5.73], [6.163, 0.799, 11.965], [7.717, 8.217, 6.405], [4.407, 5.719, 9.567], [3.365, 7.484, 7.934], [2.111, 4.739, 6.454], [0.873, 6.409, 11.56], [8.258, 4.146, 8.916], [6.875, 0.624, 7.465], [3.033, 4.495, 7.75], [9.944, 7.774, 8.019], [4.972, 4.874, 13.218], [10.148, 2.59, 11.961], [5.924, 9.937, 6.918], [8.842, 2.826, 8.164], [8.759, 8.611, 10.163], [4.935, 7.755, 5.854], [0.576, 4.932, 6.953], [10.242, 9.147, 5.824], [0.109, 6.588, 10.147], [8.05, 10.081, 9.933], [5.822, 2.662, 9.607], [5.98, 1.523, 8.458], [0.296, 5.019, 12.176], [3.615, 7.819, 11.678], [8.929, 4.31, 10.371], [7.082, 6.454, 13.421], [1.67, 0.915, 8.681], [10.326, 1.927, 6.194], [8.086, 10.448, 8.31], [0.96, 0.451, 11.84], [2.162, 4.375, 10.333], [1.886, 3.573, 17.254], [7.454, 4.568, 15.48], [1.248, 4.906, 24.426], [9.073, 5.186, 16.782], [8.254, 6.351, 22.896], [4.621, 1.396, 20.838], [8.324, 6.287, 18.241], [9.678, 7.015, 19.724], [6.508, 10.592, 19.535], [0.006, 8.591, 18.655], [6.497, 2.516, 22.42], [9.93, 3.493, 20.414], [1.242, 2.463, 24.363], [3.205, 2.256, 19.0], [2.997, 3.759, 24.002], [3.058, 5.167, 19.525], [6.498, 3.766, 24.006], [-0.116, 5.057, 19.057], [4.752, 10.157, 24.422], [3.03, 0.327, 19.83], [9.995, 7.758, 22.405], [3.261, 3.45, 20.579], [8.437, 1.351, 20.734], [2.318, 8.429, 15.842], [0.836, 9.502, 16.808], [3.098, 7.203, 20.289], [6.502, 10.486, 22.609], [8.254, 10.163, 24.42], [6.507, 2.121, 20.009], [3.002, 5.23, 22.61], [9.71, 0.313, 17.531], [6.317, 8.858, 20.314], [9.998, 10.485, 22.599], [1.313, 3.713, 20.895], [2.996, 2.508, 22.415], [-0.062, 2.1, 19.143], [4.752, 1.1, 22.9], [10.002, 9.012, 23.988], [1.249, 1.097, 22.888], [9.99, 2.512, 22.409], [0.354, 6.179, 16.733], [4.995, 9.255, 16.555], [8.48, 8.856, 20.225], [8.25, 2.47, 24.372], [4.752, 6.348, 22.899], [1.286, 0.478, 20.791], [3.003, 9.011, 23.993], [6.512, 7.764, 22.414], [3.005, 7.757, 22.41], [3.004, 10.482, 22.602], [4.746, 4.909, 24.43], [3.422, 5.519, 16.757], [4.926, 6.464, 20.828], [1.251, 7.715, 24.358], [6.417, 2.143, 11.019], [0.577, 2.074, 17.192], [6.558, 5.5, 19.65], [8.261, 7.72, 24.371], [6.501, 5.236, 22.617], [5.273, 3.881, 20.099], [8.249, 1.104, 22.894], [1.251, 6.343, 22.892], [1.759, 5.441, 17.994], [4.744, 2.466, 24.376], [8.139, 6.318, 20.813], [4.757, 7.716, 24.369], [8.251, 4.914, 24.427], [10.0, 5.23, 22.606], [1.138, 6.801, 20.706], [6.507, 9.013, 23.998], [9.997, 3.76, 23.998], [1.252, 10.157, 24.413], [3.689, 0.061, 14.694], [0.278, 7.543, 12.583], [4.061, 9.09, 20.153], [6.692, 10.094, 10.823], [6.09, 7.608, 18.859], [4.614, 2.47, 15.743], [5.735, 5.254, 17.818], [4.47, 3.57, 17.386], [7.862, 3.816, 19.892], [2.039, 5.566, 14.173], [10.235, 8.654, 15.26], [1.922, 10.512, 18.235], [9.777, 10.465, 19.653], [8.473, 8.851, 13.132], [0.954, 7.02, 14.696], [4.566, 7.427, 17.037], [7.34, 1.878, 15.621], [3.071, 3.525, 12.559], [2.658, 7.406, 18.355], [1.202, 0.752, 15.815], [9.582, 3.239, 16.617], [6.165, 2.4, 18.023]]}, "run_times": ["melt and quench of 2 cells with the learned potential PET-MAD, 64 runs (166 atoms): 2,533 to 7,048 s each on 4 vCPUs (AMD EPYC, Intel Xeon).", "r²SCAN relaxation, 128 runs (166 atoms): 292 to 1,799 s each on 16 vCPUs (AMD EPYC, Intel Xeon).", "HSE06 single point, 4 runs (166 atoms): 450 to 884 s each on 16 vCPUs (AMD EPYC, Intel Xeon)."]}